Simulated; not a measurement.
{"formula": "TaCo3", "space_group": "Pm-3m", "property": "plasma frequency and Fermi velocity", "method": {"name": "r²SCAN", "program": "The DFT code and BoltzTraP2 26.3.1", "known_error": "In our tests on 28 metals, its plasma frequencies missed the measured ones by 13% in the median and were mostly too high, most of all in the magnets Fe and FeSn, at 1.7 and 2.6 times the measured."}, "notes": ["BoltzTraP2 interpolated the bands from 168 irreducible k-points. The sums over the Fermi surface are at 300 K, without spin–orbit coupling. The plasma frequency is Drude's, unscreened. All electrons are taken to have one mean free path λ, which isn't calculated. Correlations that make electrons heavier are left out.", "These are the figures of the magnetic order that is given, and can change much with that order.", "The remaining notes are on the crystal's structure and ground state.", "A real form can lie above another if it is made at high pressure or temperature. DFT can also misrank two forms, as r²SCAN puts rutile above anatase, and hcp Co above bcc.", "r²SCAN puts the magnetic metals Cr, Fe and Co too low in energy beside many of their compounds, so one that has been made can seem unstable, most of all where that element is among its competing phases.", "r²SCAN can give a metal moments that are too large, or that the real one lacks, and can choose the wrong order."], "caution": "The crystal's structure or ground state is in some doubt; see the notes after the results.", "values": {"plasma_frequency_eV": 4.1, "rms_fermi_velocity_1e5_m_per_s": 3.39, "resistivity_times_mean_free_path_1e-16_ohm_m2": 11.4, "spin_polarisation_of_current_percent": -38}, "structure": {"cell": {"a": 3.619}, "sites": [["Ta", "1a", 0, 0, 0], ["Co", "3c", 0, 0.5, 0.5]], "relaxed_in": "r²SCAN", "starting_structure": "a measured one from the Crystallography Open Database"}, "ground_state": {"method": "r²SCAN", "program": "dft", "energy_above_hull_meV_per_atom": 28, "magnetic_order": "ferromagnetic"}, "notes_on_the_results": {"notes": ["The mean plasma frequency is 2.28 eV for the majority spin and 3.41 eV for the minority spin, which add in squares. In these sums the two spins have 0.03 and 0.64 states per eV and atom, with root-mean-square velocities of 9.69 and 2.87 × 10⁵ m/s. With one relaxation time, the current's spin polarisation is 38%, in favour of the minority spin.", "The remaining notes are on the crystal's structure and ground state.", "Another structure of this formula, a measured one (COD 1538487) in space group R-3m, lies 7 meV per atom below the crystal."]}, "run_times": {"this_property": ["r²SCAN single point with band energies, 3 runs (4 atoms, 5,488 k-points, spin-polarised): from 33 s (bands at 70 k-points) to 38 s (bands at 320 k-points) on 4 vCPUs (AMD EPYC), summing to 1.8 min.", "BoltzTraP2, band interpolation and Boltzmann transport, 2 runs (4 atoms, 12 bands): 19 s (70 irreducible k-points) and 25 s (168 irreducible k-points) on 4 vCPUs (AMD EPYC).", "Together these used 10 vCPU-minutes."]}}